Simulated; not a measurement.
{"formula": "Ag2BiScSe4", "space_group": "P2/m", "property": "spin–orbit splittings at the band edges", "method": {"name": "r²SCAN with spin–orbit coupling", "program": "dft", "known_error": "In our tests on 11 semiconductors with no atom heavier than tellurium, r²SCAN's split-off energies were typically 5% under the measured ones (in Carrier and Wei, arXiv:cond-mat/0403409), while its gaps are usually too narrow, and its spin splittings have had only one test against measurement (Sakano et al., arXiv:1205.3005)."}, "notes": ["The bands, and so the gap, were made self-consistent with spin–orbit coupling, with no atom moved.", "The crystal has an inversion, which with time reversal keeps every level twofold, so no band's spins are split.", "Coordinates of k are in the reciprocal axes of the conventional cell.", "The remaining notes are on the crystal's structure and ground state.", "r²SCAN puts Cu's and Ag's filled d levels too high, so such a compound's gap is typically 0.6 to 1.1 eV too narrow, and can close.", "With spin–orbit coupling a gap in r²SCAN is usually too narrow, so it needn't be nearer the real one than the gap without."], "structure": {"cell": {"a": 6.968, "b": 4.046, "c": 7.096, "beta": 109.87}, "sites": [["Ag", "1a", 0, 0, 0], ["Ag", "1f", 0, 0.5, 0.5], ["Bi", "1e", 0.5, 0.5, 0], ["Sc", "1g", 0.5, 0, 0.5], ["Se", "2m", 0.2508, 0, 0.7313], ["Se", "2n", 0.2623, 0.5, 0.267]], "relaxed_in": "r²SCAN", "starting_structure": "a calculated one from the Alexandria database"}, "values": {"r²SCAN_gap_without_the_coupling_eV": 0.64, "r²SCAN_gap_with_the_coupling_eV": 0.47, "valence_top_at": "zone-boundary point k = (0, 0.5, 0)", "conduction_bottom_at": "zone-boundary point k = (0, 0, 0.5)", "valence_spin_splitting_meV": 0, "valence_spin_splitting_coefficient_α_eV_Å": 0, "conduction_spin_splitting_meV": 0, "conduction_spin_splitting_coefficient_α_eV_Å": 0}, "ground_state": {"method": "r²SCAN", "program": "dft", "energy_above_hull_meV_per_atom": 35, "magnetic_order": "none"}, "notes_on_the_results": {"notes": ["Without the coupling, neither edge is a threefold level that lies clear of the other bands, so no split-off energy is given."]}, "run_times": {"this_property": ["r²SCAN+SOC single point with band energies (8 atoms, 80 k-points, with a search for the band edges over many further k-points): 22 s on 16 vCPUs (AMD EPYC)."]}}